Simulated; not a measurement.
{"material": "amorphous In₂O₃", "defect": "Ta in place of In", "method": "These results are calculated by density functional theory, in the hybrid HSE06 unless a key names another functional. The film is modelled by 6 periodic cells, with no surface, which were chosen from 8 for a low energy and a wide gap. First the learned potential PET-MAD-S 1.6 quenched them from the melt at about 60 K/ps, with springs to keep hot anions from pairing. r²SCAN then aged each by keeping whichever of over 100 local disturbances lowered it, and r²SCAN+rVV10 relaxed it to zero stress. Plain r²SCAN then relaxed its atoms once more. Each site is a random In atom of a cell. The film only relaxes about the defect, and isn't melted or annealed with it, so an impurity that was there during growth may be bonded otherwise. Our plane-wave PAW DFT code relaxed each charge at fixed volume and spin, first in r²SCAN (500 eV) from distorted starts and from the neighbouring charges' structures, and then in HSE06 (450 eV) from the best of those, at the k-point (¼, ¼, ¼), with Γ too for the band edges. Spin–orbit coupling and zero-point motion are left out. Charged cells have Kumagai and Oba's correction, and vertical levels that of Gake et al., both in our own code, with the film's dielectric constants from perturbation theory in r²SCAN, at Γ in one to three of its cells.", "known_error": "In our tests, mostly on vacancies, H and main-group guests in oxides and nitrides, a site's thermodynamic level in HSE06 moved by 0.05 eV in VASP at the same structures (root mean square), by 0.2 in a cell four times as large, and by 0.2 with 60% more starts, which moved a mean of six sites by 0.1. Most hardly moved, and a few by 1 eV or more. Those starts moved HSE06's vertical levels by 0.4 eV, and formation energies in both HSE06 and r²SCAN by 0.2, apart from two sites in Si₃N₄. Where we compared them, HSE06's gaps of such cells lay from about 1.5 eV under measured ones (SiO₂ and AlN) to about 1 over (Nb₂O₅), so whether a level near an edge is in a real film's gap isn't settled.", "check_against_measurements": "In HSE06, eleven vertical levels in amorphous oxides were 0.9 eV from measured absorption, photoemission and detrapping energies (root mean square), which misses our bar of 0.6, though an absorption also has the attraction that these leave out. The error in a change was 1.2 eV, against 2.1 for predicting none. HSE06's thermodynamic levels in two silicate glasses failed against redox potentials in melts: under 80% of pairs were in order, and changes were worse than predicting none. A melt compensates each charge and these cells don't, and the errors follow the defect's charge, by about 1 eV for each unit.", "definitions": "A level is the Fermi level at which two relaxed charges are equal in energy, whatever barrier lies between them. A vertical level keeps the atoms of its first charge, and has no attraction between electron and hole. Each method's edges are its own highest filled and lowest empty levels of the same cell with nothing added. They can be tail states, and they and the film's own traps can lie on the miscoordinated atoms that a fast quench leaves. U is the level at which a charge gains an electron less that at which it loses one. It is given only at sites where every carrier is on or beside the defect, and the spin on the Ta changes in both steps with no bond between anions made or broken, so its mean needn't be the difference of the mean levels. A carrier counts as spread if under about half of it lies in a sphere of 15 atoms' volume. So small a cell can't hold a shallow, hydrogen-like state. A state with no unpaired electron is spin-restricted. Each method has its own state of each charge, which is the lowest that it found, except that one with a spread carrier has to be 0.7 eV lower to count, and one with a carrier trapped elsewhere 0.5 eV. Charges that weren't tried can be lower, as the film itself can trap further carriers. A bond is any contact within 0.45 Å of the covalent radii's sum that no third atom bridges at over 80°. Formation energies have the Fermi level at the method's own valence edge, and exchange atoms with bcc Ta and tetragonal In. They leave out what the glass itself gained, where undoing the defect shows a gain. If the Ta held all the change, its formal valence would be the charge plus 3. An atom's spin or share is that in its Voronoi cell.", "charges_tried": ["+2", "+1", "0", "−1"], "site": "5 of 6", "place_angstrom": [5.88, 9.59, 2.87], "bonds_of_the_In_that_was_there_in_r2scan": "O at 2.12, O at 2.18, O at 2.20, O at 2.21, O at 2.25, O at 2.31 Å", "the_host_cells_atoms_by_number_of_bonds_in_r2scan": {"In": {"4": 1, "5": 16, "6": 25}, "O": {"3": 18, "4": 45}}, "structure_before_relaxing_made_from_the_r2scan_host": {"lattice_angstrom": [[11.082, 0.088, -0.515], [0.084, 11.219, 0.023], [-0.516, 0.017, 11.372]], "positions_angstrom": {"In1": [3.21, 7.1, 1.6], "In2": [7.76, 7.06, 2.15], "In3": [7.23, 2.77, 7.62], "In4": [1.59, 1.68, 11.07], "In5": [4.67, 5.06, 7.81], "In6": [4.17, 2.0, 8.85], "In7": [0.44, 5.51, 0.31], "In8": [4.69, 6.57, 4.82], "In9": [-0.03, 9.4, 11.03], "In10": [6.62, 4.74, 10.38], "In11": [10.27, 2.87, 4.94], "In12": [2.03, 4.19, 6.14], "In13": [7.79, 0.8, 4.27], "In14": [7.46, 8.31, 5.59], "In15": [10.37, 0.81, 7.76], "In16": [8.93, 3.39, 1.87], "In17": [9.41, 5.43, 7.63], "In18": [0.04, 0.72, 2.55], "In19": [10.26, 8.63, 7.57], "In20": [7.61, 4.67, 4.9], "In21": [3.17, 10.27, 1.17], "In22": [5.38, -0.2, 6.3], "In23": [1.41, 6.4, 8.99], "In24": [2.42, 9.97, 8.76], "In25": [5.77, 4.24, 2.2], "In26": [1.27, 4.18, 2.99], "In27": [5.88, 1.47, 0.74], "In28": [9.35, 2.78, 10.25], "In29": [10.54, 6.9, 4.77], "In30": [8.58, 10.85, 1.21], "In31": [5.67, 8.15, 8.27], "In32": [0.11, 8.11, 2.44], "In33": [7.49, 10.87, 8.99], "In34": [2.67, 9.39, 4.57], "In35": [10.71, 10.42, 4.84], "In36": [3.27, 1.39, 3.31], "In37": [5.89, 9.52, -0.27], "In38": [2.15, 0.8, 6.39], "In39": [2.9, 4.56, 11.06], "In40": [8.24, 7.45, 10.25], "In41": [4.92, 3.01, 5.35], "O42": [6.7, 10.21, 4.72], "O43": [1.82, 8.74, 1.4], "O44": [0.97, 8.45, 9.26], "O45": [10.6, 10.17, 0.95], "O46": [9.93, 4.34, 0.31], "O47": [9.5, 8.92, 5.66], "O48": [8.37, 2.82, 3.85], "O49": [9.68, 10.19, 8.94], "O50": [6.86, 9.66, 7.29], "O51": [3.96, 1.11, 5.29], "O52": [8.23, 4.2, 9.09], "O53": [4.55, 5.49, 1.16], "O54": [7.71, 6.32, 0.2], "O55": [0.66, 10.52, 7.33], "O56": [10.6, 7.63, -0.2], "O57": [1.55, 10.74, 10.7], "O58": [6.84, 0.37, 2.34], "O59": [4.86, 2.38, 2.39], "O60": [2.57, 0.8, 8.45], "O61": [7.72, 5.04, 2.74], "O62": [6.73, 0.17, 10.93], "O63": [2.75, 3.33, 4.2], "O64": [5.63, 3.45, 9.09], "O65": [1.21, 6.13, 2.27], "O66": [6.93, 8.95, 9.85], "O67": [3.42, 7.65, 3.67], "O68": [1.97, 0.9, 1.71], "O69": [6.42, 7.64, 3.71], "O70": [8.74, 7.32, 8.28], "O71": [9.57, 11.17, 3.2], "O72": [7.42, 9.04, 1.39], "O73": [0.33, 4.84, 4.98], "O74": [9.01, 3.77, 6.41], "O75": [10.92, 2.77, 2.84], "O76": [11.05, 2.01, 9.34], "O77": [1.33, 0.1, 4.44], "O78": [5.76, 7.34, 6.39], "O79": [4.69, 11.21, 0.14], "O80": [4.67, 8.66, 1.22], "O81": [0.08, 6.66, 7.31], "O82": [2.88, 4.98, 8.99], "O83": [5.43, 4.7, 4.19], "O84": [6.99, 3.3, 0.66], "O85": [9.53, 1.6, 0.71], "O86": [5.79, 12.0, 8.19], "O87": [5.74, 6.25, 9.14], "O88": [3.49, 2.55, 10.79], "O89": [9.59, 0.9, 5.74], "O90": [1.75, 3.68, 0.8], "O91": [9.65, 7.33, 2.91], "O92": [4.15, 9.03, 9.37], "O93": [0.89, 2.47, 6.62], "O94": [6.27, 4.3, 6.54], "O95": [0.7, 8.58, 4.52], "O96": [3.92, 10.51, 3.19], "O97": [3.43, 9.99, 6.46], "O98": [1.84, 6.4, 11.13], "O99": [6.57, 1.68, 5.75], "O100": [8.49, 1.46, 8.64], "O101": [3.35, 5.79, 6.27], "O102": [3.7, 3.16, 7.07], "O103": [-0.19, 5.17, 9.62], "O104": [8.58, 6.38, 5.56], "Ta105": [5.88, 9.59, 2.87]}}, "gap_in_hse06_ev": 2.21, "gap_in_r2scan_ev": 1.24, "levels": [{"charges": "+2/+1", "above_valence_edge_in_hse06_ev": null, "below_conduction_edge_in_hse06_ev": null, "notes_on_hse06": ["Here there is no value, as a carrier is spread over the cell at charge +1."]}, {"charges": "+1/0", "above_valence_edge_in_hse06_ev": null, "below_conduction_edge_in_hse06_ev": null, "notes_on_hse06": ["Here there is no value, as a carrier is spread over the cell at charge +1 and 0."]}, {"charges": "0/−1", "above_valence_edge_in_hse06_ev": null, "below_conduction_edge_in_hse06_ev": null, "notes_on_hse06": ["Here there is no value, as a carrier is spread over the cell at charge 0 and −1."]}], "states_in_hse06": [{"charge": "+2", "unpaired_electrons": 0, "lowest_of_the_charges_tried_at_fermi_levels": "throughout the gap", "formation_energy_in_r2scan_ev": -7.14, "correction_included_in_hse06_ev": 0.53, "bonds_of_the_added_Ta": "O at 1.96, O at 1.98, O at 1.99, O at 2.03, O at 2.05, O at 2.10 Å", "unpaired_electrons_tried_in_either_method": [0], "starts": {"HSE06": 1, "r²SCAN": 6}, "largest_force_ev_per_angstrom": 0.011, "relaxed_positions_of_atoms_that_moved_over_0.15_angstrom": {"In8": [4.56, 6.5, 4.91], "O58": [6.72, 0.17, 2.37], "O69": [6.48, 7.91, 3.57], "O80": [4.8, 8.73, 1.34], "O96": [4.13, 10.45, 3.17]}}, {"charge": "+1", "unpaired_electrons": 1, "carriers": "some spread over the cell", "bonds_of_the_added_Ta": "O at 2.00, O at 2.00, O at 2.01, O at 2.01, O at 2.08, O at 2.21, O at 2.31 Å", "atoms_with_most_spin": [{"atom": "In23", "spin": 0.02, "from_the_added_atom_angstrom": 7.4, "bonds": "O at 2.07, O at 2.10, O at 2.13, O at 2.18, O at 2.20 Å"}], "unpaired_electrons_tried_in_either_method": [1], "starts": {"HSE06": 3, "r²SCAN": 8}, "largest_force_ev_per_angstrom": 0.014, "relaxed_positions_of_atoms_that_moved_over_0.15_angstrom": {"In8": [4.53, 6.51, 4.94], "In37": [5.88, 9.36, -0.28], "O42": [6.55, 10.27, 4.6], "O57": [1.73, 10.7, 10.74], "O69": [6.46, 8.03, 3.52], "O79": [5.07, 10.91, 0.91], "O80": [4.76, 8.54, 1.37], "O88": [3.56, 2.33, 10.86], "O96": [4.08, 10.38, 3.27], "O101": [3.26, 5.81, 6.43], "O104": [8.51, 6.47, 5.44], "Ta105": [5.93, 9.81, 2.75]}}, {"charge": "0", "unpaired_electrons": 0, "carriers": "some spread over the cell", "bonds_of_the_added_Ta": "O at 2.00, O at 2.00, O at 2.01, O at 2.01, O at 2.08, O at 2.21, O at 2.31 Å", "unpaired_electrons_tried_in_either_method": [0, 2], "starts": {"HSE06": 3, "r²SCAN": 12}, "largest_force_ev_per_angstrom": 0.017, "relaxed_positions_of_atoms_that_moved_over_0.15_angstrom": {"In8": [4.52, 6.51, 4.94], "In37": [5.89, 9.36, -0.28], "O42": [6.54, 10.27, 4.6], "O57": [1.73, 10.7, 10.74], "O69": [6.46, 8.04, 3.52], "O79": [5.07, 10.91, 0.91], "O80": [4.77, 8.53, 1.37], "O88": [3.57, 2.33, 10.86], "O96": [4.08, 10.38, 3.27], "O101": [3.25, 5.82, 6.44], "O104": [8.51, 6.47, 5.44], "Ta105": [5.92, 9.81, 2.75]}}, {"charge": "−1", "unpaired_electrons": 1, "carriers": "some spread over the cell", "bonds_of_the_added_Ta": "O at 1.99, O at 2.00, O at 2.00, O at 2.01, O at 2.09, O at 2.22, O at 2.30 Å", "atoms_with_most_spin": [{"atom": "In36", "spin": 0.03, "from_the_added_atom_angstrom": 3.9, "bonds": "O at 2.08, O at 2.09, O at 2.10, O at 2.19, O at 2.41 Å"}], "other_minima": [{"uncorrected_energy_over_this_in_hse06_ev": 0.07, "unpaired_electrons": 1}], "unpaired_electrons_tried_in_either_method": [1, 3], "starts": {"HSE06": 3, "r²SCAN": 15}, "largest_force_ev_per_angstrom": 0.013, "relaxed_positions_of_atoms_that_moved_over_0.15_angstrom": {"In8": [4.48, 6.48, 4.97], "In37": [5.87, 9.35, -0.28], "O42": [6.54, 10.29, 4.6], "O57": [1.74, 10.69, 10.73], "O69": [6.47, 8.06, 3.52], "O78": [5.72, 7.42, 6.27], "O79": [5.07, 10.9, 0.91], "O80": [4.76, 8.53, 1.37], "O82": [2.87, 4.83, 9.08], "O88": [3.57, 2.33, 10.86], "O96": [4.09, 10.36, 3.28], "O101": [3.21, 5.85, 6.49], "O104": [8.51, 6.47, 5.44], "Ta105": [5.92, 9.82, 2.75]}}]}